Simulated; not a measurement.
{"material": "amorphous SiO₂/largely crystalline HfO₂ with an oxide layer of Y, at 10.9×10¹⁴ cations/cm²", "family": "thinner and thicker dipole layers between amorphous silica and largely crystalline hafnia", "design": {"dopant": "Y", "codopant": null, "share": 50, "cations": 12}, "added_cations_1e14_per_cm2": {"Y": 10.88}, "method": "Learned potentials made this structure. NEP89 quenched the two films, and PET-MAD relaxed them, and then, with every mass set to 25 u, melted the middle of the stack at 5000 K, held it at 3200 K for 4.5 ps, cooled it to 1400 K in 9 ps and then to 100 K, and relaxed it. r²SCAN at 500 eV (PAW, Γ point, dipole correction) then relaxed it for up to 12 steps, towards 0.12 eV/Å. Atoms tagged 0 stayed where the potentials put them, and those tagged 2 moved as one body. The undoped stacks' and crystalline oxides' values were calculated beforehand in the DFT code, with the same PAW files. A threshold shift is the vacuum step of a blank, which is the same stack with a layer of HfO₂, less this stack's. The blank's layer has as many cations as this one. What HSE06 adds to the blank is taken from a blank with eight. No cell was tested for whether bonds still join the silica to the hafnia.", "check_against_measurements": "At this dose the method failed its check. With La, Al and Y, mean shifts from the blank were 0.37 V off, where predicting no shift gives 0.29, though the three came out in the measured order. From the stack with no layer, which wasn't the check's zero, they were 0.20 V off. The measured values were interpolated or scaled from other doses, and the other elements and quantities are unchecked at this one. Measured with Y alone, in other stacks: −0.14 V for 0.1 nm of its oxide, and −0.22 V for 0.7 nm (Zheng et al., IEEE Transactions on Electron Devices, 2022).", "limits": "There is no silicon channel, gate metal or fixed charge, and the layer was put at the interface by hand. The potentials have no explicit long-range electrostatics. PET-MAD's energies favour large dipoles more than r²SCAN's do, so it probably exaggerates differences between layers. The slab's free faces can set its gap. The melt's height is fixed by an assumed volume for each oxide, which the added thickness mostly repeats.", "note": "This is one small glass. Its step scatters from glass to glass by 0.6 to 1.2 V, depending on the layer, so only the mean of many is a prediction. A state's shares are as the DFT code divides it among the atoms, and another division would give other shares.", "zero_of_the_shifts": "The blank only adds HfO₂ to HfO₂, which should shift nothing, yet its vacuum step lies 0.41 ± 0.05 V from that of the stack with no layer, for an unknown cause. So the zero of these shifts is unsure by about that much, and those from the blank were mostly more negative than the measured ones.", "threshold_shift_of_all_cells_V": {"mean": -0.667, "standard_error": 0.079, "cells": 128, "mean_from_the_stack_with_no_layer": -0.257}, "r2SCAN": {"vacuum_step_hafnia_less_silica_eV": -1.647, "slab_gap_eV": 4.013, "highest_filled_state_shares": {"Si": 0.03, "O": 0.95, "Hf": 0.0, "Y": 0.02}, "lowest_empty_state_shares": {"Si": 0.0, "O": 0.4, "Hf": 0.6, "Y": 0.0}, "threshold_shift_V": -0.324, "largest_force_left_eV_per_angstrom": 0.264, "dopants": {"Y": {"effective_coordination_number": 5.1, "oxygen_bond_angstrom": 2.247, "share_of_its_oxygens_on_Si": 0.41, "share_of_its_oxygens_on_Hf": 0.51}}, "Si_O_Si_bridges": 41, "oxygens_on_one_Si": 14, "O_O_bonds": 0}, "structure_from_the_learned_potentials": {"cell_angstrom": [10.5, 10.5, 30.0], "elements": "Si O Si O O Si Si O Si O O O O Si O Si O O O O Si O Si O O Si Si Si O O O O Si O O Si O O O Si O O O Si O Si O O O O O O O Si Si O O O O O O O Si Si Si O Si O O Si O O O Hf O O O Hf Hf O Hf O O O O O O O O O O Hf O O O Hf O O O Hf O O O O O Hf O O O Hf O Hf O Hf Hf O Hf O O O O O Hf Hf O Hf Hf O O O Hf O Hf Hf O O Hf O O O Hf O Hf Hf Y O Y O O O O O O Y O Y Y O O Y Y Y Y O O Y O O O Y Y O O O", "tags": "000011000110111111111010000111101010110101001101010011001110000000001100122111212212122122211111112122112221221221221211122211112212211221222111111111111111111111111111111111", "positions_angstrom": [[4.75, 7.036, 8.426], [2.42, 5.132, 5.68], [0.911, 1.338, 5.944], [9.968, 1.146, 5.176], [4.944, 1.544, 14.225], [7.338, 5.644, 9.117], [4.015, 5.354, 6.057], [6.361, 6.863, 8.636], [9.177, 10.267, 5.608], [10.187, 8.104, 9.677], [3.639, 2.912, 12.309], [8.077, 5.046, 7.778], [2.056, 5.075, 12.37], [4.288, 0.346, 10.655], [6.499, 4.694, 10.17], [9.328, 7.295, 10.832], [3.076, 4.335, 10.05], [5.157, 7.837, 12.64], [4.498, 0.952, 9.181], [1.989, 8.853, 9.282], [1.718, 4.699, 9.212], [4.184, 5.686, 7.666], [4.182, 8.014, 11.308], [8.884, 2.545, 7.89], [4.571, 6.675, 5.269], [6.017, 2.934, 6.032], [1.333, 4.062, 6.273], [5.053, 2.228, 12.777], [4.672, 5.238, 11.984], [7.238, 5.639, 12.691], [4.937, 9.347, 10.682], [9.097, 10.41, 7.248], [0.47, 5.024, 11.869], [2.568, 8.235, 5.288], [2.822, 0.444, 11.221], [8.727, 3.839, 6.917], [5.348, 0.995, 11.747], [7.068, 1.147, 9.503], [7.56, 3.459, 5.828], [6.259, 4.778, 11.798], [10.188, 4.301, 6.28], [6.267, 3.287, 12.571], [1.618, 2.688, 5.438], [0.97, 7.788, 8.641], [1.438, 6.24, 8.78], [8.31, 1.401, 10.52], [4.386, 8.223, 7.365], [8.747, 2.822, 11.042], [6.209, 0.022, 7.284], [9.65, 0.747, 9.696], [0.701, 8.116, 7.106], [10.209, 9.089, 5.088], [0.565, 4.37, 10.344], [3.334, 4.384, 11.651], [6.171, 10.5, 5.654], [0.667, 1.459, 7.544], [10.471, 6.572, 11.758], [3.304, 3.91, 17.383], [4.16, 7.091, 9.951], [5.818, 1.536, 5.193], [7.659, 10.104, 5.078], [1.819, 3.884, 7.795], [4.148, 8.184, 5.742], [5.887, 1.155, 8.394], [1.2, 8.951, 5.802], [4.926, 4.071, 5.64], [9.696, 1.158, 8.134], [5.078, 9.391, 5.153], [8.526, 6.192, 10.023], [2.44, 4.18, 15.961], [1.77, 10.483, 5.814], [5.759, 2.565, 7.603], [6.677, 7.5, 21.188], [4.2, 2.48, 24.497], [0.2, 9.483, 22.909], [6.567, 4.239, 21.241], [2.352, 2.913, 15.004], [5.073, 9.689, 20.928], [6.866, 7.73, 23.394], [1.114, 9.284, 18.996], [4.203, 5.978, 24.496], [3.057, 0.73, 24.919], [8.943, 2.075, 19.693], [5.499, 7.728, 24.867], [6.475, 2.55, 19.135], [0.202, 5.982, 22.909], [5.451, 9.482, 22.911], [3.248, 5.515, 15.425], [0.248, 4.23, 24.864], [7.976, 2.48, 23.106], [7.979, 5.98, 23.104], [2.5, 4.308, 19.273], [8.803, 9.771, 19.695], [9.346, 4.304, 20.879], [4.054, 3.977, 20.547], [5.261, 5.903, 20.648], [6.606, 0.705, 21.238], [0.886, 0.751, 21.217], [8.307, 4.23, 24.917], [10.426, 6.037, 20.804], [5.448, 2.481, 22.91], [3.059, 7.731, 24.918], [6.175, 9.39, 19.29], [1.346, 7.746, 21.26], [0.197, 2.479, 22.906], [9.452, 2.479, 24.494], [3.056, 4.23, 24.922], [7.482, 8.254, 17.559], [5.498, 4.229, 24.866], [9.455, 9.479, 24.497], [8.522, 0.951, 17.184], [9.452, 5.979, 24.494], [0.25, 0.731, 24.866], [7.932, 4.148, 19.416], [1.615, 4.23, 23.393], [2.729, 9.481, 23.107], [1.693, 9.456, 16.935], [5.451, 5.979, 22.909], [8.824, 2.561, 14.896], [6.461, 5.665, 19.013], [9.0, 6.224, 19.195], [8.309, 0.732, 24.921], [4.202, 9.48, 24.496], [6.865, 0.73, 23.396], [3.89, 5.952, 19.011], [0.094, 9.436, 20.717], [7.876, 7.901, 19.636], [1.096, 2.839, 18.969], [2.726, 2.481, 23.108], [2.73, 5.979, 23.107], [5.327, 2.411, 20.818], [5.499, 0.732, 24.868], [1.615, 0.729, 23.392], [5.502, 9.004, 17.309], [1.178, 5.924, 19.119], [7.977, 9.48, 23.113], [1.617, 7.73, 23.393], [4.067, 0.832, 20.615], [8.308, 7.727, 24.92], [0.25, 7.731, 24.865], [6.865, 4.23, 23.393], [1.133, 0.702, 16.312], [7.55, 0.731, 18.878], [0.11, 2.585, 20.718], [8.661, 8.615, 15.795], [0.232, 8.167, 16.592], [1.196, 9.587, 11.157], [4.215, 7.842, 20.863], [8.914, 4.057, 17.683], [5.192, 7.453, 16.006], [8.202, 0.55, 11.9], [2.746, 8.165, 12.062], [6.411, 3.996, 15.788], [6.852, 1.64, 15.59], [5.969, 0.399, 17.178], [6.875, 9.428, 12.504], [8.106, 4.736, 14.443], [2.783, 9.254, 15.182], [8.521, 8.324, 11.723], [2.442, 0.911, 14.314], [5.141, 5.326, 16.932], [10.083, 5.967, 17.24], [2.625, 7.682, 19.463], [8.76, 6.463, 15.548], [7.371, 9.895, 14.59], [3.69, 7.432, 14.3], [0.896, 4.45, 16.449], [0.759, 0.571, 13.017], [10.114, 4.243, 12.978], [10.224, 2.402, 16.955], [9.668, 2.052, 12.918], [9.369, 7.774, 21.07], [1.394, 4.275, 21.201], [3.552, 8.957, 17.886]]}, "structure_after_r2SCAN": {"cell_angstrom": [10.5, 10.5, 30.0], "elements": "Si O Si O O Si Si O Si O O O O Si O Si O O O O Si O Si O O Si Si Si O O O O Si O O Si O O O Si O O O Si O Si O O O O O O O Si Si O O O O O O O Si Si Si O Si O O Si O O O Hf O O O Hf Hf O Hf O O O O O O O O O O Hf O O O Hf O O O Hf O O O O O Hf O O O Hf O Hf O Hf Hf O Hf O O O O O Hf Hf O Hf Hf O O O Hf O Hf Hf O O Hf O O O Hf O Hf Hf Y O Y O O O O O O Y O Y Y O O Y Y Y Y O O Y O O O Y Y O O O", "tags": "000011000110111111111010000111101010110101001101010011001110000000001100122111212212122122211111112122112221221221221211122211112212211221222111111111111111111111111111111111", "positions_angstrom": [[4.75, 7.036, 8.426], [2.42, 5.132, 5.68], [0.911, 1.338, 5.944], [9.968, 1.146, 5.176], [5.015, 1.552, 14.025], [7.349, 5.654, 9.094], [4.015, 5.354, 6.057], [6.361, 6.863, 8.636], [9.177, 10.267, 5.608], [10.18, 8.118, 9.671], [3.765, 2.856, 11.997], [8.077, 5.046, 7.778], [2.174, 5.102, 12.275], [4.234, 0.323, 10.56], [6.518, 4.663, 10.089], [9.346, 7.293, 10.842], [3.153, 4.392, 9.95], [5.172, 7.848, 12.368], [4.45, 1.036, 9.141], [1.996, 8.859, 9.25], [1.763, 4.717, 9.176], [4.184, 5.686, 7.666], [4.119, 8.026, 11.124], [8.884, 2.545, 7.89], [4.571, 6.675, 5.269], [6.017, 2.934, 6.032], [1.333, 4.062, 6.273], [5.14, 2.184, 12.566], [4.76, 5.215, 11.97], [7.335, 5.603, 12.563], [4.815, 9.316, 10.391], [9.097, 10.41, 7.248], [0.585, 5.053, 11.806], [2.568, 8.235, 5.288], [2.834, 0.389, 11.312], [8.727, 3.839, 6.917], [5.376, 0.848, 11.642], [7.048, 1.104, 9.504], [7.56, 3.459, 5.828], [6.333, 4.74, 11.713], [10.188, 4.301, 6.28], [6.36, 3.211, 12.369], [1.618, 2.688, 5.438], [0.97, 7.788, 8.641], [1.418, 6.245, 8.775], [8.285, 1.374, 10.508], [4.386, 8.223, 7.365], [8.743, 2.815, 10.947], [6.209, 0.022, 7.284], [9.632, 0.718, 9.694], [0.701, 8.116, 7.106], [10.209, 9.089, 5.088], [0.636, 4.341, 10.319], [3.438, 4.391, 11.536], [6.171, 10.5, 5.654], [0.667, 1.459, 7.544], [10.554, 6.59, 11.696], [3.473, 3.707, 16.807], [4.09, 6.989, 9.892], [5.818, 1.536, 5.193], [7.659, 10.104, 5.078], [1.819, 3.884, 7.795], [4.148, 8.184, 5.742], [5.887, 1.155, 8.394], [1.2, 8.951, 5.802], [4.926, 4.071, 5.64], [9.696, 1.158, 8.134], [5.078, 9.391, 5.153], [8.515, 6.23, 10.018], [2.547, 4.028, 15.441], [1.77, 10.483, 5.814], [5.759, 2.565, 7.603], [6.83, 7.448, 20.535], [4.341, 2.4, 23.797], [0.341, 9.404, 22.208], [6.733, 4.186, 20.56], [2.446, 2.879, 14.355], [5.274, 9.589, 20.184], [7.007, 7.65, 22.694], [1.368, 9.268, 18.408], [4.344, 5.899, 23.796], [3.198, 0.651, 24.219], [9.22, 2.029, 18.808], [5.64, 7.649, 24.166], [6.715, 2.542, 18.473], [0.343, 5.902, 22.208], [5.592, 9.403, 22.21], [3.283, 5.434, 15.012], [0.388, 4.15, 24.163], [8.117, 2.4, 22.405], [8.12, 5.901, 22.403], [2.665, 4.204, 18.655], [9.009, 9.679, 19.054], [9.505, 4.223, 20.16], [4.223, 3.873, 19.904], [5.434, 5.848, 20.01], [6.815, 0.632, 20.512], [1.029, 0.675, 20.548], [8.448, 4.151, 24.216], [10.604, 5.971, 20.118], [5.589, 2.402, 22.21], [3.2, 7.651, 24.218], [6.424, 9.249, 18.594], [1.513, 7.645, 20.563], [0.338, 2.399, 22.206], [9.593, 2.399, 23.793], [3.197, 4.151, 24.221], [7.758, 8.196, 16.899], [5.639, 4.149, 24.166], [9.596, 9.4, 23.797], [8.723, 0.637, 16.542], [9.592, 5.899, 23.794], [0.391, 0.652, 24.165], [8.1, 4.144, 18.691], [1.756, 4.151, 22.692], [2.87, 9.401, 22.406], [2.008, 9.52, 16.425], [5.592, 5.9, 22.209], [8.888, 2.508, 14.58], [6.664, 5.698, 18.386], [9.222, 6.175, 18.512], [8.45, 0.652, 24.221], [4.343, 9.401, 23.795], [7.006, 0.651, 22.695], [4.06, 5.838, 18.396], [0.266, 9.345, 20.06], [8.049, 7.814, 18.978], [1.304, 2.719, 18.361], [2.867, 2.401, 22.408], [2.87, 5.9, 22.406], [5.514, 2.338, 20.112], [5.64, 0.652, 24.168], [1.756, 0.65, 22.691], [5.884, 8.996, 16.448], [1.391, 5.851, 18.464], [8.118, 9.401, 22.412], [1.758, 7.65, 22.692], [4.286, 0.75, 19.902], [8.449, 7.648, 24.22], [0.39, 7.652, 24.164], [7.005, 4.15, 22.692], [1.354, 0.736, 15.822], [7.71, 0.614, 18.26], [0.261, 2.506, 20.044], [9.036, 8.745, 15.286], [0.624, 8.14, 16.044], [1.109, 9.528, 11.105], [4.374, 7.766, 20.208], [9.014, 4.102, 16.927], [5.279, 7.284, 15.498], [8.163, 0.554, 11.908], [2.711, 8.12, 11.914], [6.541, 3.98, 15.417], [6.875, 1.813, 15.293], [6.133, 0.486, 16.828], [6.808, 9.386, 12.412], [8.318, 4.745, 14.271], [3.048, 9.315, 14.67], [8.602, 8.324, 11.8], [2.57, 0.843, 13.783], [5.198, 5.296, 16.436], [10.392, 5.978, 16.627], [2.844, 7.621, 18.763], [9.09, 6.612, 15.018], [7.003, 9.574, 14.589], [3.683, 7.326, 13.956], [1.032, 4.271, 15.981], [0.654, 0.39, 12.826], [10.231, 4.268, 12.895], [10.298, 2.268, 16.561], [9.811, 2.086, 12.72], [9.524, 7.679, 20.422], [1.546, 4.19, 20.531], [3.88, 8.943, 17.274]]}, "run_times": ["melt and quench of 2 cells with the learned potential PET-MAD, 64 runs (174 atoms): 2,222 to 5,512 s each on 4 vCPUs (AMD EPYC, Intel Xeon).", "r²SCAN relaxation, 128 runs (174 atoms): 111 to 937 s each on 16 vCPUs (AMD EPYC, Intel Xeon).", "HSE06 single point, 4 runs (174 atoms): 446 to 554 s each on 16 vCPUs (AMD EPYC)."]}